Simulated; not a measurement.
{"formula": "Ac2SeO6", "space_group": "Fm-3m", "property": "electric field gradients and quadrupole couplings", "method": {"name": "r²SCAN", "program": "dft", "known_error": "In our tests on 74 crystals, 83 quadrupole couplings of various elements lay typically 10% from the measured ones, and within 25% four times in five, though small ones can be far off."}, "notes": ["The gradients are for atoms at rest. Vzz is the tensor's principal value of largest size. A coupling is the size of eQVzz/h, for the isotope's tabulated quadrupole moment Q (Stone, IAEA, INDC(NDS)-0833, 2021).", "The values leave out spin–orbit coupling.", "The remaining notes are on the crystal's structure and ground state.", "The gap in r²SCAN is typically 20 to 30% too narrow, by our tests."], "caution": "The crystal's structure or ground state is in some doubt; see the notes after the results.", "values": {"sites": {"Ac": {"Vzz_1e21_V_per_m2": 0.0}, "Se": {"Vzz_1e21_V_per_m2": 0.0}, "O": {"Vzz_1e21_V_per_m2": 12.0, "asymmetry": 0.0, "Vzz_axis": "along ⟨100⟩ (towards a neighbouring Se)", "isotope": "17O", "quadrupole_coupling_size_MHz": 7.44, "highest_NQR_line_MHz": 2.23}}}, "structure": {"cell": {"a": 7.849}, "sites": [["Ac", "8c", 0.25, 0.25, 0.25], ["Se", "4a", 0, 0, 0], ["O", "24e", 0.2291, 0, 0]], "relaxed_in": "r²SCAN", "starting_structure": "a calculated one from the Alexandria database"}, "ground_state": {"method": "r²SCAN", "program": "dft", "energy_above_hull_meV_per_atom": 37, "magnetic_order": "none"}, "notes_on_the_results": {"notes": ["Among the atoms of O, Vzz lies along 3 different directions.", "By Löwdin's projections, O's p orbital along the axis of Vzz holds 1.43 electrons, and the two across it 1.73 each on average. These counts move charge from anions to cations, so they compare only between sites with like neighbours, and to about 0.03 electron. In our tests such counts followed large changes of a gradient, but not always those of about 10%.", "The remaining notes are on the crystal's structure and ground state.", "The crystal's relaxation began in space group C2/m with 9 atoms in the primitive cell, and ended within 0.03 Å of the higher symmetry of space group Fm-3m.", "The crystal lies 37 meV per atom above another structure of this formula, one built by analogy with a form of La₂SO₆, in space group C2/c."]}, "run_times": {"this_property": ["r²SCAN single point with electric field gradients (9 atoms, 7×7×7 k-mesh): 10 s on 4 vCPUs (Intel Xeon).", "r²SCAN single point (9 atoms, 7×7×7 k-mesh): 11 s on 4 vCPUs (Intel Xeon).", "Together these used 84 vCPU-seconds."]}}